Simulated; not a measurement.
{"formula": "Sr2AuZn3Ge4", "space_group": "P-4m2", "property": "orbital make-up of the electronic states", "method": {"name": "r²SCAN, with Löwdin's projections of the states", "program": "our DFT code", "known_error": "In our tests on 61 crystals, our DFT code and VASP agreed within 0.05 eV on a centre and 1 point on a share nine times in ten, but another choice of orbitals often changes a share by 10 to 60% of itself, and typically moves a centre by 0.1 eV, or by 0.3 for an early metal's d and 0.7 for a metal's p."}, "notes": ["Our DFT code projects the states on free atoms' orbitals, made orthogonal by Löwdin's method, and our own script averages over energy, so counts and shares are approximate.", "A shell's centre is the mean energy of the middle 80% of its filled states, over all its element's atoms, and its marks are the means around their 10% and 90% points. Its count includes its share of the bonds, so a formally empty shell has one too.", "In our tests against measurement (in arXiv:1505.05245 and arXiv:2007.11150), r²SCAN put the d states of Zn and Cd 1.6 to 3.2 eV too high.", "Energies are from the Fermi level, and states are counted down to −12 eV, or −17 for Zn 3d, Ge 4s and Ge 4p. A shell may have gaps between its marks, so its centre is a mean and needn't be a level. Weight in a distant band can pull a mark far out, and the centre too.", "Densities of states are of both spins, and are converged to about 5%, except beside narrow peaks and in dips. Those at the Fermi level are averaged over about 0.1 eV, so beside a steep edge they take in its tail.", "The rest of the states lies in shells that aren't named, such as most elements' outer s, or in no orbital, as between the atoms. Most metals' empty p shells aren't projected on, so their neighbours' counts and shares take in part of that weight.", "The empty d shell of Sr is projected on for the shares, and not for the counts.", "The d shell of Sr is wide enough to take in part of the neighbours' states, so its weight at the Fermi level can be too high.", "These states are calculated without spin–orbit coupling, which would split Au 5d."], "structure": {"cell": {"a": 4.389, "c": 10.64}, "sites": [["Sr", "2g", 0, 0.5, 0.2492], ["Au", "1a", 0, 0, 0], ["Zn", "1b", 0.5, 0.5, 0], ["Zn", "2g", 0, 0.5, 0.6314], ["Ge", "1c", 0.5, 0.5, 0.5], ["Ge", "1d", 0, 0, 0.5], ["Ge", "2g", 0, 0.5, 0.8646]], "relaxed_in": "r²SCAN", "starting_structure": "a calculated one from the Alexandria database"}, "values": {"filled_shells": {"Au 5d": {"electrons_per_atom": 9.7, "centre_eV": -4.94, "lower_mark_eV": -5.9, "upper_mark_eV": -3.1}, "Zn 3d": {"electrons_per_atom": 10.0, "centre_eV": -7.62, "lower_mark_eV": -7.9, "upper_mark_eV": -7.3}, "Ge 4s": {"electrons_per_atom": 1.7, "centre_eV": -8.45, "lower_mark_eV": -10.6, "upper_mark_eV": -3.0}, "Ge 4p": {"electrons_per_atom": 3.6, "centre_eV": -2.84, "lower_mark_eV": -6.6, "upper_mark_eV": -0.6}}, "states_at_the_fermi_level_per_eV_per_atom": 0.29, "mean_states_per_eV_per_atom_in_ranges_from_the_fermi_level": {"−1.5 to 0 eV": 0.4, "−0.3 to 0 eV": 0.36, "0 to 0.3 eV": 0.18, "0 to 1.5 eV": 0.18}, "shares_at_the_fermi_level_percent": {"Ge 4p": 61, "Sr 4d": 18, "Au 5d": 5, "Ge 4s": 4, "Zn 3d": 2, "the rest": 11}, "states_at_the_fermi_level_per_eV_per_atom_of_its_element": {"Sr 4d": 0.26, "Au 5d": 0.14, "Zn 3d": 0.015, "Ge 4s": 0.029, "Ge 4p": 0.44}}, "ground_state": {"method": "r²SCAN", "program": "our DFT code", "energy_above_hull_meV_per_atom": 33, "magnetic_order": "none"}, "notes_on_the_results": {"notes": ["Within 1.5 eV of the Fermi level the density of states, per eV and atom and averaged over about 0.1 eV, is highest (0.52) at −1.45 eV. Within 1.5 eV of the Fermi level it is lowest (0.13) at +1.35 eV."]}, "run_times": {"this_property": ["Our DFT code, r²SCAN single point with density of states, 2 runs (10 atoms, 256 k-points, 1,575-point k-mesh for the density of states): 20 to 33 s each on 16 vCPUs (AMD EPYC).", "Of these, the runs added for the analysis of the shells (methods run: r²SCAN) used 5.3 vCPU-minutes.", "Of these, the runs added for the analysis of the Fermi level (methods run: r²SCAN) used 8.8 vCPU-minutes.", "A calculation may also rest on runs that weren't added for it."]}}